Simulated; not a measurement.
{"formula": "SiP2", "space_group": "Pnma", "property": "relaxed structure and formation energy", "method": {"name": "r²SCAN+rVV10", "program": "dft", "known_error": "On layered crystals in our tests, it missed measured formation enthalpies by 0.08 eV per atom and volumes by 1.9% on average. Its competing phases and elements may have used one too. Put on one zero, their energies agreed within 0.13 meV per atom in nine of ten, but about one magnetic run in fifty ended in another state."}, "notes": ["A learned potential took the relaxation's first steps, and DFT finished it. No distortion of lower symmetry was looked for, except any that an order of spins or orbitals brings, so the crystal may be unstable against one.", "The hull is built from a list of measured and predicted phases of these elements, in the same method. Most of those were relaxed by a learned potential and then loosely by DFT, which in a few left the potential's cell as it was.", "A label such as Si1 counts that element's sites, in the structure's order.", "The formation energy is relative to diamond Si and black P (measured enthalpies usually start from red P or else from white P, which lies higher).", "The gap in r²SCAN+rVV10 is typically 20 to 30% too narrow, by our tests."], "structure": {"cell": {"a": 10.166, "b": 3.435, "c": 14.132}, "sites": [["Si", "4c", 0.1234, 0.25, 0.1557], ["Si", "4c", 0.1603, 0.25, 0.7692], ["P", "4c", 0.0062, 0.25, 0.884], ["P", "4c", 0.0903, 0.25, 0.6125], ["P", "4c", 0.2051, 0.25, 0.3041], ["P", "4c", 0.2935, 0.25, 0.0514]], "relaxed_in": "r²SCAN+rVV10", "before_relaxation": {"source": "a calculated one from the Materials Cloud three-dimensional crystals database, as copied in the data set Massive Atomic Diversity", "space_group": "Pnma", "cell": {"a": 9.933, "b": 3.421, "c": 14}, "sites": [["Si", "4c", 0.1218, 0.25, 0.1524], ["Si", "4c", 0.1632, 0.25, 0.7703], ["P", "4c", 0.0112, 0.25, 0.8904], ["P", "4c", 0.0834, 0.25, 0.6141], ["P", "4c", 0.1968, 0.25, 0.3045], ["P", "4c", 0.299, 0.25, 0.0496]]}}, "values": {"formation_energy_eV_per_atom": -0.154, "energy_above_hull_meV_per_atom": 18, "cohesive_energy_eV_per_atom": 4.12, "band_gap_eV": 1.51, "gap_is_direct": false, "least_direct_gap_eV": 1.53, "density_g_per_cm3": 2.42, "volume_Å3_per_atom": 20.56, "magnetic_order": "none", "dimensions_of_bonding": 2, "is_polar": false, "nearest_neighbours_Å": {"Si–P": 2.24, "P–P": 2.26}, "neighbours": {"Si1": "4 P (2 at 2.24, 1 at 2.26 and 1 at 2.27 Å) [SiP₄ tetrahedron, angles 100 to 117°]", "Si2": "4 P (3 at 2.25 and 1 at 2.33 Å) [SiP₄ tetrahedron, angles 99 to 118°]", "P1": "3 Si (2 at 2.24 and 1 at 2.25 Å)", "P2": "2 P at 2.26 Å and 1 Si at 2.33 Å", "P3": "3 Si (2 at 2.25 and 1 at 2.26 Å)", "P4": "2 P at 2.26 Å and 1 Si at 2.27 Å"}, "shortest_distances_of_other_pairs_Å": {"Si–Si": 3.22}, "lowest_mixture_of_other_formulas": [{"formula": "Si3P4", "space_group": "P-43m", "share_of_atoms": 0.778, "formation_energy_eV_per_atom": -0.148, "structure_is_from": "Alexandria"}, {"formula": "P", "share_of_atoms": 0.222}], "energy_above_that_mixture_meV_per_atom": -39}, "measured": ["Measured: optical gap 2.06 eV (5.5 K, A-exciton photoluminescence).", "Measured: smallest direct gap 2.26 eV (orthorhombic layered, polarisation-resolved reflectance contrast).", "Measured on SiP2 (Pa-3): volume 15.28 Å³/atom (diffraction).", "Measured on SiP2 (Pa-3): volume 15.36 Å³/atom (diffraction)."], "notes_on_the_results": {"notes": ["Through its 4 P, each Si shares corners with 6 Si (Si–P–Si 91 to 103°).", "The strongest bonds, judged by their lengths, form layers, and the shortest contact between those is P–P at 3.70 Å.", "The crystal lies 18 meV per atom above another structure of this formula, a measured one (COD 8104412) in space group Pa-3, whose strongest bonds, judged by their lengths, form a three-dimensional network. That structure has a formation energy of −0.172 eV per atom and 15.6 Å³ per atom, and is listed with 12 atoms in its primitive cell. On its own mesh of k-points, that structure's gap is zero in r²SCAN+rVV10.", "No moments survive from a start with parallel spins.", "The band gap is indirect, from Γ to the zone-boundary point k = (0.5, 0, 0). The least direct gap lies at a point near k = (0.39, 0, 0). Here k is in the reciprocal axes of the conventional cell."]}, "run_times": {"relaxation_and_ground_state": ["The learned potential PET-MAD, first guess at the structure, which DFT may not use (24 atoms): 14 s on 4 vCPUs (Intel Xeon).", "r²SCAN+rVV10 single point (24 atoms, 20 k-points, spin-polarised): 17 s on 4 vCPUs (AMD EPYC).", "r²SCAN+rVV10 relaxation, 2 runs (24 atoms): 9 s (84 k-points, 2 steps) and 11 s (20 k-points, 10 steps) on 16 vCPUs (AMD EPYC).", "r²SCAN+rVV10 single point with band energies, 3 runs (24 atoms, 20 k-points): from 7 s (bands at 17 k-points) to 10 s (bands at 52 k-points) on 16 vCPUs (AMD EPYC), summing to 25 s.", "r²SCAN+rVV10 single point with band energies (24 atoms, 20 k-points, bands at 4 k-points): 9 s on 4 vCPUs (AMD EPYC).", "Together these used 15 vCPU-minutes."]}}